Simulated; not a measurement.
{"formula": "Pd3Au4Zn", "space_group": "C2/m", "property": "plasma frequency and Fermi velocity", "method": {"name": "r²SCAN", "program": "The DFT code and BoltzTraP2 26.3.1", "known_error": "In our tests on 28 metals, its plasma frequencies missed the measured ones by 13% in the median and were mostly too high, most of all in the magnets Fe and FeSn, at 1.7 and 2.6 times the measured."}, "notes": ["BoltzTraP2 interpolated the bands from 10971 irreducible k-points. The sums over the Fermi surface are at 300 K, without spin–orbit coupling. The plasma frequency is Drude's, unscreened. All electrons are taken to have one mean free path λ, which isn't calculated. Correlations that make electrons heavier are left out."], "values": {"plasma_frequency_eV": 5.49, "rms_fermi_velocity_1e5_m_per_s": 7.24, "resistivity_times_mean_free_path_1e-16_ohm_m2": 12.7, "lowest_plasma_frequency_eV": 4.65, "highest_plasma_frequency_eV": 5.92, "resistivity_times_mean_free_path_along_best_axis_1e-16_ohm_m2": 10.7, "resistivity_times_mean_free_path_along_worst_axis_1e-16_ohm_m2": 18.1}, "structure": {"cell": {"a": 18.16, "b": 2.911, "c": 4.869, "beta": 94.14}, "sites": [["Pd", "2a", 0, 0, 0], ["Pd", "4i", 0.2505, 0, 0.7485], ["Au", "4i", 0.1219, 0, 0.3804], ["Au", "4i", 0.375, 0, 0.1234], ["Zn", "2d", 0, 0.5, 0.5]], "relaxed_in": "r²SCAN", "starting_structure": "a calculated one from the Alexandria database"}, "ground_state": {"method": "r²SCAN", "program": "dft", "energy_above_hull_meV_per_atom": 85, "magnetic_order": "none"}, "notes_on_the_results": {"notes": ["The plasma frequency is 5.92 eV at 30° from c, 5.81 along b and 4.65 at 19° from [101], with a root mean square of 5.49. On their own k-mesh, these sums have 0.35 states per eV and atom at the Fermi level.", "The resistivity times λ is 10.7 × 10⁻¹⁶ Ω m² along b, 11.4 at 23° from c and 18.1 at 12° from [101], with a harmonic mean of 12.7."]}, "run_times": {"this_property": ["r²SCAN single point with band energies, 22 runs (8 atoms, 360 k-points): from 8 s (bands at 180 k-points) to 45 s (bands at 962 k-points) on 16 vCPUs, summing to 7.5 min.", "BoltzTraP2, band interpolation and Boltzmann transport, 3 runs (8 atoms, 8 bands): from 12 s (180 irreducible k-points) to 17 s (1,241 irreducible k-points) on 4 vCPUs (AMD EPYC), summing to 42 s.", "BoltzTraP2, band interpolation and Boltzmann transport, 2 runs (8 atoms, 8 bands): 36 s (3,851 irreducible k-points) and 7.9 min (10,971 irreducible k-points) on 32 vCPUs (AMD EPYC).", "Together these used 6.6 vCPU-hours."]}}